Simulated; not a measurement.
{"formula": "Li2MgPdF6", "space_group": "P1", "property": "spin–orbit splittings at the band edges", "method": {"name": "r²SCAN with spin–orbit coupling", "program": "dft", "known_error": "In our tests on 11 semiconductors with no atom heavier than tellurium, r²SCAN's split-off energies were typically 5% under the measured ones (in Carrier and Wei, arXiv:cond-mat/0403409), while its gaps are usually too narrow, and its spin splittings have had only one test against measurement (Sakano et al., arXiv:1205.3005)."}, "notes": ["The bands, and so the gap, were made self-consistent with spin–orbit coupling, with no atom moved.", "Coordinates of k are in the reciprocal axes of the conventional cell.", "The remaining notes are on the crystal's structure and ground state.", "In our tests on compounds of Rh, Ir, Pd, Pt or Au with oxygen or a halogen, the gap in r²SCAN was typically 30 to 50% narrower than HSE06's, which may itself be too wide."], "values": {"r²SCAN_gap_without_the_coupling_eV": 1.69, "r²SCAN_gap_with_the_coupling_eV": 1.66, "valence_top_at": "zone-boundary point k = (0, 0, 0.5)", "conduction_bottom_at": "near k = (0.25, 0.5, −0.42)", "valence_spin_splitting_meV": 0, "valence_spin_splitting_coefficient_α_eV_Å": "under 0.05", "conduction_spin_splitting_meV": 2}, "structure": {"cell": {"a": 4.878, "b": 5.212, "c": 5.438, "alpha": 111.41, "beta": 116.41, "gamma": 90.06}, "sites": [["Li", "1a", 0, 0, 0], ["Li", "1a", 0.4566, 0.5052, 0.011], ["Mg", "1a", 0.25, 0.8752, 0.5384], ["Pd", "1a", 0.7501, 0.3693, 0.5451], ["F", "1a", 0.2185, 0.7296, 0.1432], ["F", "1a", 0.2802, 0.1325, 0.9166], ["F", "1a", 0.5158, 0.6267, 0.722], ["F", "1a", 0.6654, 0.1197, 0.7129], ["F", "1a", 0.8437, 0.6271, 0.3881], ["F", "1a", 0.9796, 0.124, 0.3651]], "relaxed_in": "r²SCAN", "starting_structure": "a calculated one from the Alexandria database"}, "ground_state": {"method": "r²SCAN", "program": "dft", "energy_above_hull_meV_per_atom": 71, "magnetic_order": "none"}, "notes_on_the_results": {"notes": ["Without the coupling, neither edge is a threefold level that lies clear of the other bands, so no split-off energy is given.", "Spins at the valence edge: the band's two branches lie within 1 meV of each other. Near the zone-boundary point k = (0, 0, 0.5) they have no splitting that is linear in k, or one with a coefficient under 0.05 eV Å. The fit gives about 0.044, which is too small to be resolved here.", "Spins at the conduction edge: the band's two branches lie 2.4 meV apart. The edge is a valley away from the k-points at which time reversal makes them meet, so it has no linear coefficient."]}, "run_times": {"this_property": ["r²SCAN+SOC single point with band energies (10 atoms, 100 k-points, with a search for the band edges over many further k-points): 10 s on 16 vCPUs (AMD EPYC)."]}}